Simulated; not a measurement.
{"formula": "V(CO3)2", "space_group": "P2_1/c", "property": "relaxed structure and formation energy", "method": {"name": "r²SCAN+U (U = 1 eV on V)", "program": "dft", "known_error": "On oxides and halides with a U in our tests, it missed measured formation enthalpies by 0.03 eV per atom and volumes by 1% on average. Its competing phases and elements may have used any of our builds. Put on one zero, their energies agreed within 0.13 meV per atom in nine of ten, but about one magnetic run in fifty ended in another state."}, "notes": ["A learned potential took the relaxation's first steps, and DFT finished it. No distortion of lower symmetry was looked for, except any that an order of spins or orbitals brings, so the crystal may be unstable against one.", "The hull is built from a list of measured and predicted phases of these elements, in the same method. Most of those were relaxed by a learned potential and then loosely by DFT, which in a few left the potential's cell as it was.", "The energies of the metals with a U, and of O₂, F₂ and Cl₂, each have a shift that is fitted to measured formation enthalpies.", "A label such as O1 counts that element's sites, in the structure's order.", "The formation energy is relative to V's fitted energy, graphite and O₂'s fitted energy.", "In our tests on six oxides and oxyhalides of Ti or V with one d electron, the gap in r²SCAN with a U was 0.1 to 0.7 eV too narrow in three, but about 0.8 too wide in the three whose measured gaps are only 0.1 to 0.2 eV.", "r²SCAN+U can choose the wrong magnetic order, or give one to a crystal that really has none.", "A U can give moments to a compound with one d electron that really has none, as it does the metal SrVO₃, and VO₂, whose ions really pair."], "caution": "Some of these results are doubtful; see the notes after them.", "structure": {"cell": {"a": 4.556, "b": 5.454, "c": 9.163, "beta": 120.24}, "sites": [["V", "2a", 0, 0, 0], ["C", "4e", 0.331, 0.2306, 0.8251], ["O", "4e", 0.0717, 0.1941, 0.8376], ["O", "4e", 0.3093, 0.2043, 0.1863], ["O", "4e", 0.3654, 0.7021, 0.5449]], "relaxed_in": "r²SCAN+U (U = 1 eV on V)", "before_relaxation": {"source": "a calculated one from the Alexandria database", "space_group": "P2_1/c", "cell": {"a": 4.609, "b": 6.064, "c": 9.095, "beta": 120.14}, "sites": [["V", "2a", 0, 0, 0], ["C", "4e", 0.3257, 0.2168, 0.8182], ["O", "4e", 0.0677, 0.168, 0.8282], ["O", "4e", 0.3031, 0.1994, 0.1829], ["O", "4e", 0.3711, 0.683, 0.5528]]}}, "values": {"formation_energy_eV_per_atom": -1.744, "energy_above_hull_meV_per_atom": 53, "band_gap_eV": 1.11, "gap_is_direct": false, "least_direct_gap_eV": 1.2, "density_g_per_cm3": 2.89, "volume_Å3_per_atom": 10.93, "magnetic_order": "ferromagnetic", "kind_of_order_is_decided_in_this_method": true, "net_moment_μB_per_formula_unit": 1.0, "dimensions_of_bonding": 3, "is_polar": false, "nearest_neighbours_Å": {"C–O": 1.26, "V–O": 1.86}, "neighbours": {"V": "6 O (2 at 1.86, 2 at 1.93 and 2 at 1.98 Å) [VO₆ octahedron]", "C": "3 O (1 at 1.26, 1 at 1.28 and 1 at 1.30 Å)", "O1": "1 C at 1.26 Å and 1 V at 1.98 Å (C–O–V 132°)", "O2": "1 C at 1.28 Å and 1 V at 1.93 Å (C–O–V 134°)", "O3": "1 C at 1.30 Å and 1 V at 1.86 Å (C–O–V 134°)"}, "lowest_mixture_of_other_formulas": [{"formula": "CO2", "space_group": "Pa-3", "share_of_atoms": 0.667, "formation_energy_eV_per_atom": -1.463, "structure_is_from": "the Materials Project"}, {"formula": "VO2", "space_group": "P2_1/c", "share_of_atoms": 0.333, "formation_energy_eV_per_atom": -2.465, "structure_is_from": "our own calculations"}], "energy_above_that_mixture_meV_per_atom": 53}, "notes_on_the_results": {"notes": ["Through its 6 O, V shares corners with 6 C. Through its 3 O, C shares corners with 3 V.", "Another structure of this formula, one from the Materials Project in space group I-42d, lies 20 meV per atom above the crystal.", "Occupations of the d shells' natural orbitals, out of 1 for each spin, with U = 1 eV on V: V, majority 0.98, 0.36, 0.28, 0.25, 0.20 and minority 0.30, 0.27, 0.18, 0.15, 0.09.", "The electrons with a U may settle in several states, and this is the lowest that a search found in this cell.", "The band gap is indirect, from a point near k = (0.2, 0, 0.3) to Γ. Both edges of the gap belong to the majority spin. The least direct gap within one spin lies at Γ. Here k is in the reciprocal axes of the conventional cell."]}, "run_times": {"relaxation_and_ground_state": ["The learned potential PET-OMat, first guess at the structure, which DFT may not use (18 atoms): 18 s on 4 vCPUs (AMD EPYC).", "r²SCAN+U single point, 8 runs (18 atoms): from 8 s (24 k-points, spin-polarised, light settings) to 19 s (54 k-points, spin-polarised) on 4 vCPUs (AMD EPYC), summing to 1.9 min.", "r²SCAN+U single point, 21 runs (spin-polarised): from 8 s (36 atoms, 24 k-points, light settings) to 96 s (72 atoms, 48 k-points) on 16 vCPUs (AMD EPYC), summing to 7.0 min.", "r²SCAN+U search for the lowest filling of the orbitals, 2 runs (18 atoms, 18 k-points, spin-polarised, light settings): 12 to 46 s each on 4 vCPUs (AMD EPYC).", "r²SCAN+U relaxation, 4 runs (spin-polarised): from 11 s (18 atoms, 48 k-points, 2 steps) to 68 s (36 atoms, 24 k-points, 13 steps) on 16 vCPUs (AMD EPYC), summing to 2.1 min.", "r²SCAN+U single point with band energies, 3 runs (18 atoms, 192 k-points, spin-polarised): from 12 s (bands at 10 k-points) to 24 s (bands at 121 k-points) on 16 vCPUs (AMD EPYC), summing to 50 s.", "Together these used 2.9 vCPU-hours."]}}